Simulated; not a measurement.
{"formula": "Fr2NpF6", "space_group": "P-3m1", "property": "Mössbauer parameters", "of": {"nucleus": "237Np"}, "method": {"name": "r²SCAN", "program": "dft", "known_error": "In our tests its isomer shifts missed 6 measured ones by 6 mm/s on average, of a range of 92."}, "notes": ["The parameters are for atoms at rest. They are calculated with harder PAW data than usual. Velocities are for the γ ray of 59.54 keV. They are calculated without the U, on the structure and in the magnetic order that r²SCAN+U gave. The coupling is eQVzz, for the ground level's tabulated quadrupole moment Q of +3886 mb (Stone, IAEA, INDC(NDS)-0833, 2021).", "The isomer shift is against NpAl₂, from the density at the nucleus by a straight line that is fitted to the measured shifts of 6 sites. So few sites, of which only one is in a metal, make the known error itself unsure. The one of Np(VI) was missed by 16 mm/s when it was left out of the fit. We haven't compared this nucleus's calculated couplings with measured ones.", "Spin–orbit coupling is left out, which can move the gradients at and beside Np. In our tests it moved some heavy elements' by next to nothing, and Bi's in Bi₂Se₃ by over half.", "The gradients are those of the magnetic state, whose order, uneven filling of the orbitals or slight distortion can give a site a gradient or an asymmetry that the structure's symmetry forbids.", "The remaining notes are on the crystal's structure and ground state.", "Nearly all the compounds of Fr from which the hull is built are copies of like elements' compounds, so a missing competing phase is likelier than usual.", "The ground state's moments on neptunium are the spins alone, without the orbital moments that spin–orbit coupling brings. The real moments on neptunium, and their order, may be quite different, or they may vanish.", "With spin–orbit coupling a gap in r²SCAN+U is usually too narrow, so it needn't be nearer the real one than the gap without.", "r²SCAN+U can choose the wrong magnetic order, or give one to a crystal that really has none."], "caution": "The crystal's structure or ground state is in some doubt; see the notes after the results.", "structure": {"cell": {"a": 6.726, "c": 5.055}, "sites": [["Fr", "2d", "1/3", "2/3", 0.2996], ["Np", "1a", 0, 0, 0], ["F", "6i", 0.1573, 0.8427, 0.7688]], "relaxed_in": "r²SCAN+U (U = 1 eV on Np)", "starting_structure": "a guess, made by putting other elements into another crystal's structure, with its cell estimated from like compounds, by learned potentials and a fit to DFT's volumes"}, "values": {"sites": {"Np": {"isomer_shift_mm_per_s": -7, "quadrupole_coupling_mm_per_s": null}}}, "ground_state": {"method": "r²SCAN+U", "program": "dft", "energy_above_hull_meV_per_atom": 0, "magnetic_order": "ferromagnetic", "kind_of_order_is_decided_in_this_method": false}, "notes_on_the_results": {"notes": ["At Np the calculation gives a quadrupole coupling eQVzz of +47.67 mm/s, from Vzz = +24.4 along c and η = 0, with Vzz in 10²¹ V/m².", "No quadrupole coupling is given as a value, since the f shell may be partly filled, and this calculation can't be relied on for which of its orbitals are filled.", "No hyperfine field is given, since at Np it usually comes mostly from the 5f electrons' orbital moment, which needs spin–orbit coupling.", "The remaining notes are on the crystal's structure and ground state.", "The magnetic order is undecided, since the lowest states are too close to rank with confidence.", "The electrons with a U may settle in several states, and this is the lowest that a search found in this cell."]}, "run_times": {"this_property": ["r²SCAN single point, 2 runs (9 atoms, spin-polarised): 35 s (60 k-points) and 67 s (243 k-points) on 4 vCPUs (Intel Xeon).", "r²SCAN single point with electric field gradients (9 atoms, 243 k-points, spin-polarised, 800 eV cutoff): 2.5 min on 4 vCPUs (Intel Xeon).", "Together these used 17 vCPU-minutes."]}}